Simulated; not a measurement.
{"formula": "Zr4AlGe", "space_group": "I422", "property": "plasma frequency and Fermi velocity", "method": {"name": "r²SCAN", "program": "The DFT code and BoltzTraP2 26.3.1", "known_error": "In our tests on 28 metals, its plasma frequencies missed the measured ones by 13% in the median and were mostly too high, most of all in the magnets Fe and FeSn, at 1.7 and 2.6 times the measured."}, "notes": ["BoltzTraP2 interpolated the bands from 405 irreducible k-points. The sums over the Fermi surface are at 300 K, without spin–orbit coupling. The plasma frequency is Drude's, unscreened. All electrons are taken to have one mean free path λ, which isn't calculated. Correlations that make electrons heavier are left out."], "structure": {"cell": {"a": 6.74, "c": 5.404}, "sites": [["Zr", "8j", 0.1538, 0.6538, 0.25], ["Al", "2a", 0, 0, 0], ["Ge", "2b", 0, 0, 0.5]], "relaxed_in": "r²SCAN", "starting_structure": "a calculated one, made by putting other elements into a structure from the Materials Project or the Crystallography Open Database and relaxing it with the learned potential PET-OMat"}, "values": {"plasma_frequency_eV": 3.17, "rms_fermi_velocity_1e5_m_per_s": 3.22, "resistivity_times_mean_free_path_1e-16_ohm_m2": 16.5, "lowest_plasma_frequency_eV": 3.14, "highest_plasma_frequency_eV": 3.25, "resistivity_times_mean_free_path_along_best_axis_1e-16_ohm_m2": 16.5, "resistivity_times_mean_free_path_along_worst_axis_1e-16_ohm_m2": 16.5}, "ground_state": {"method": "r²SCAN", "program": "dft", "energy_above_hull_meV_per_atom": 3, "magnetic_order": "none"}, "notes_on_the_results": {"notes": ["The plasma frequency is 3.14 eV in the ab plane and 3.25 along c, with a root mean square of 3.17. On their own k-mesh, these sums have 0.76 states per eV and atom at the Fermi level."]}, "run_times": {"this_property": ["r²SCAN single point with band energies, 2 runs (6 atoms, 320 k-points): 14 s (bands at 75 k-points) and 15 s (bands at 163 k-points) on 4 vCPUs (AMD EPYC).", "r²SCAN single point with band energies, 3 runs (6 atoms, 320 k-points): from 10 s (bands at 405 k-points) to 12 s (bands at 320 k-points) on 16 vCPUs (AMD EPYC), summing to 34 s.", "BoltzTraP2, band interpolation and Boltzmann transport, 3 runs (6 atoms): from 5 s (5 bands, 75 irreducible k-points) to 6 s (5 bands, 405 irreducible k-points) on 4 vCPUs (AMD EPYC), summing to 16 s.", "Together these used 12 vCPU-minutes."]}}